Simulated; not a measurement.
{"what": "The passage of one Fe atom through monolayer 1T-HfSe₂ with two Se vacancies, one in each face and as close as they can be.", "series": ["Metals through monolayer 1T-HfSe₂ with two Se vacancies, one in each face and as close as they can be (the metal changes)", "Fe through openings in monolayer 1T-HfSe₂ (the opening changes)", "Fe through sheets with two chalcogen vacancies, one in each face and as close as they can be (the sheet changes)"], "method": "Plane-wave PAW DFT in our DFT code, with a smooth cutoff about 510 eV, Gaussian smearing of 0.01 eV, a dipole correction and a search for lower electronic states at each minimum and top. Structures, and every value that names no other method, are from r²SCAN+rVV10 on Γ alone, at its own lattice constant. The values of HSE06+rVV10, rev-vdW-DF2, RPBE are single points at those structures, and not their own minima or saddles. HSE06's rVV10 has our DFT code's own fitted damping. RPBE has no dispersion. Each value under energies includes the change that r²SCAN+rVV10 gave on a Γ-centred 3×3 k-mesh. The periodic cell is neutral, with one guest, and the sheet free-standing, with no substrate, metal film or field. Energies are static, with no zero-point or thermal terms, and with collinear spin and no spin–orbit coupling.", "search": "The learned potential PET-MAD-S 1.6 proposed the structures: it dropped the atom on up to ten spots of each face (or of one, where they're alike) and put it at 16 random places in the sheet, all within 3.5 Å of the defect's middle, and relaxed 7 ways through, of which 3 had their minima relaxed in DFT. The minima and tops given here were then relaxed in r²SCAN+rVV10, with every atom free and the cell fixed, the tops by a climbing elastic band. The atom was also dropped into the widest channel in r²SCAN+rVV10 itself. The path is the lowest over all those hops, which may be joined through copies by symmetry. Hops that looked far lower than the highest weren't climbed. No path was tried on which the atom stays behind in place of one of the sheet's, so a lower route may exist.", "lab_check": "The barriers are unchecked, as we found no measured one for a metal's passage through a known opening. Against related measurements, mostly on supported sheets or bulk crystals, r²SCAN+rVV10 missed two of our marks. Taking a top under the free atom's energy plus 0.3 eV as passable, it gave 4 of 5 reported outcomes (3 of them inferred with DFT's help), but not the only one that was blocked, Au at bilayer silica. For K on graphene it gave a binding 46% (0.46 eV) stronger, and a height just over 7% lower, than those on graphite, against marks of 25% and 7%. It met our marks on 6 bond lengths in graphene's holes (1.2% off on average; 4 are EXAFS fits of N-doped carbon powders) and on adatoms' sites and magnetism (5 of 6 right, but not Co's site).", "known_errors": "The search can miss a lower path or minimum. A second one, with other random starts and twice the effort, moved 5 of 58 random cases' barriers by over 0.1 eV: one down by 0.4 eV (53%), and four up by 8 to 14%. Another learned potential led DFT to a barrier over 0.1 eV lower in 2 of 27 (by 4 to 5%), and to such a deeper minimum in 1 of 28 (by 7% of its binding). Cells about twice as large moved 10 barriers by 0.05 eV on average (1.5% of their mean, but 45% of the smallest), and their binding energies by up to 7%, though the cases that depend most on the k-mesh weren't among them. In 4 cases VASP, on the same structures, differed by up to 0.02 eV in the barrier (at most 8%) and up to 0.13 eV in the binding energy (29% of that one).", "definitions": "A minimum counts if the guest has pulled none of the sheet's atoms from its place and lies within 4.3 Å of the defect's axis, or else only where no other was found. A landing is the lowest such one that an atom dropped from that side relaxed into, which can lie within the sheet, or at which the proposed paths stopped at over 2.1 Å from the middle on that side, if the way from there has the same top. A barrier is the path's top over that landing, so it leaves out the energy to get away again afterwards. The binding energy is the free atom's and the empty sheet's, less that of the deepest minimum that counts, which needn't lie on the path. A height is over the sheet's middle plane, as that lies about the atom. The solid metal is bcc Fe.", "empty_sheet": {"cell": "Hf16Se30", "unstrained_lattice_constant_A": 3.755, "faces_are_alike": true, "widest_straight_channel_radius_to_the_nuclei_A": 2.28, "cell_moment_muB": {"r²SCAN+rVV10": 2.0, "HSE06+rVV10": 2.0, "rev-vdW-DF2": 2.0, "RPBE": 2.0}, "about_the_moments": "On the finer k-mesh r²SCAN+rVV10 gives the cell 1.78 μB, so these moments, and the splitting of any levels, come partly from the coarser one.", "highest_filled_and_lowest_empty_level_from_the_upper_vacuum_eV": {"r²SCAN+rVV10": [-4.89, -4.8], "HSE06+rVV10": [-4.94, -4.68]}, "about": "This is the lowest form that was found from starts near the plain cut. One whose atoms have hopped to other sites could be lower.", "largest_move_as_the_opening_relaxed_A": 0.4}, "free_atom_moment_muB": {"r²SCAN+rVV10": 4.0, "HSE06+rVV10": 4.0, "rev-vdW-DF2": 4.0, "RPBE": 4.0}, "outcome": "In r²SCAN+rVV10 the cell's moment is 0 μB at the upper landing and 2 at the top, so the barrier assumes that the spin changes freely on the way.", "energies": {"barrier_from_above_eV": {"r²SCAN+rVV10": 1.18, "HSE06+rVV10": 1.14, "rev-vdW-DF2": 0.88, "RPBE": 1.07}, "binding_energy_eV": {"r²SCAN+rVV10": 4.19, "HSE06+rVV10": 3.39, "rev-vdW-DF2": 4.21, "RPBE": 3.56}, "top_over_the_free_atom_eV": {"r²SCAN+rVV10": -3.01, "HSE06+rVV10": -2.25, "rev-vdW-DF2": -3.32, "RPBE": -2.49}, "deepest_minimum_over_the_solid_metal_eV": {"r²SCAN+rVV10": 0.69}, "top_over_the_solid_metal_eV": {"r²SCAN+rVV10": 1.87}, "deepest_minimum_over_an_adatom_on_the_perfect_sheet_eV": {"r²SCAN+rVV10": -0.84, "HSE06+rVV10": -0.84, "rev-vdW-DF2": -0.54, "RPBE": -0.56}, "top_over_an_adatom_on_the_perfect_sheet_eV": {"r²SCAN+rVV10": 0.34, "HSE06+rVV10": 0.3, "rev-vdW-DF2": 0.35, "RPBE": 0.5}}, "rates": {"about": "log₁₀ of the passages a second of an atom at the upper landing, by Arrhenius's law with an assumed, and not calculated, attempt frequency of 10¹³ per second. It leaves out getting away on the far side, and the atom's leaving by easier ways.", "at_100_C": {"r²SCAN+rVV10": -2.9, "HSE06+rVV10": -2.4, "rev-vdW-DF2": 1.1, "RPBE": -1.5, "spread_in_decades": 4.1}, "at_400_C": {"r²SCAN+rVV10": 4.2, "HSE06+rVV10": 4.5, "rev-vdW-DF2": 6.4, "RPBE": 5.0, "spread_in_decades": 2.2}}, "landing_from_above": {"height_A": 1.25, "nearest_neighbours_A": {"Se": [2.38, 2.38], "Hf": [2.64, 2.64, 2.74]}, "guest_hirshfeld_moment_muB": 2.49, "guest_bader_charge_e": -0.39, "largest_move_of_a_sheet_atom_A": 0.27, "cell_moment_muB": {"r²SCAN+rVV10": 0.0, "HSE06+rVV10": 0.0, "rev-vdW-DF2": 0.0, "RPBE": 0.0}, "about_the_moments": "On the finer k-mesh r²SCAN+rVV10 gives the cell 2.0 μB, so these moments, and the splitting of any levels, come partly from the coarser one.", "highest_filled_and_lowest_empty_level_from_the_upper_vacuum_eV": {"r²SCAN+rVV10": [-4.94, -4.81], "HSE06+rVV10": [-5.0, -4.7]}}, "top_of_the_path": {"height_A": -0.05, "nearest_neighbours_A": {"Se": [2.51, 2.51], "Hf": [2.61, 2.62, 2.62]}, "guest_hirshfeld_moment_muB": 2.91, "guest_bader_charge_e": -0.21, "largest_move_of_a_sheet_atom_A": 0.2, "cell_moment_muB": {"r²SCAN+rVV10": 2.0, "HSE06+rVV10": 2.0, "rev-vdW-DF2": 2.0, "RPBE": 2.0}, "about_the_moments": "On the finer k-mesh r²SCAN+rVV10 gives the cell 0.44 μB, so these moments, and the splitting of any levels, come partly from the coarser one.", "highest_filled_and_lowest_empty_level_from_the_upper_vacuum_eV": {"r²SCAN+rVV10": [-4.98, -4.83], "HSE06+rVV10": [-5.02, -4.71]}, "energy_of_bending_the_sheet_alone_eV": 0.25}, "path": {"about": "From above to below, in r²SCAN+rVV10, without the finer mesh. Energies count from the landing from above, and the images' include the smearing's entropy.", "steps": [{"minimum_eV": 0.0, "height_A": 1.25, "nearest_neighbours_A": {"Se": [2.38, 2.38], "Hf": [2.64, 2.64, 2.74]}}, {"hop": "climbed", "images_height_A": [1.25, 1.34, 1.55, 1.49, 1.13, 0.5, -0.05, -0.89, -1.26], "images_eV": [0.0, 0.13, 0.5, 0.69, 0.86, 0.99, 1.04, 0.27, 0.0], "images_cell_moment_muB": [0.0, 0.0, 0.0, 0.0, 2.0, 2.0, 2.0, 0.0, 0.0]}, {"minimum_eV": 0.0, "height_A": -1.25, "nearest_neighbours_A": {"Se": [2.38, 2.38], "Hf": [2.64, 2.64, 2.74]}}], "crosses_this_far_from_the_axis_A": 1.0, "higher_paths_tops_eV": [1.49, 1.49]}, "structures": {"about": "Cartesian positions in Å, from r²SCAN+rVV10, of the guest and of 24 of the sheet's atoms about its way.", "cell": [[15.019, 0.0, 0.0], [-7.51, 13.007, 0.0], [0.0, 0.0, 17.0]], "empty": ["Hf -1.10 1.91 0.00", "Hf -2.87 4.96 0.00", "Se -0.92 3.84 1.60", "Se -2.86 2.72 -1.60", "Hf 2.87 -4.96 0.00", "Hf 1.10 -1.91 0.00", "Se 2.86 -2.72 1.60", "Se 0.92 -3.84 -1.60", "Hf 3.10 1.79 -0.24", "Se 4.64 0.57 1.47", "Se 2.68 -0.51 -1.49", "Hf 0.95 4.90 -0.06", "Se 2.81 3.73 1.47", "Se 0.90 2.58 -1.49", "Se -0.95 5.95 -1.60", "Hf 4.72 -1.63 -0.06", "Se 4.85 2.80 -1.69", "Hf -4.72 1.63 0.06", "Se -2.68 0.51 1.49", "Se -4.64 -0.57 -1.47", "Hf -0.95 -4.90 0.06", "Hf -3.10 -1.79 0.24", "Se -0.90 -2.58 1.49", "Se -2.81 -3.73 -1.48"], "landing_from_above": ["Fe -0.74 -0.43 1.29", "Hf -1.02 1.83 -0.06", "Hf -2.86 4.93 -0.03", "Se -0.92 3.81 1.55", "Se -2.89 2.70 -1.61", "Hf 2.84 -4.94 -0.03", "Hf 1.08 -1.80 -0.06", "Se 2.84 -2.70 1.55", "Se 0.89 -3.85 -1.61", "Hf 2.96 1.71 -0.19", "Se 4.60 0.54 1.49", "Se 2.75 -0.54 -1.58", "Hf 0.94 4.91 -0.06", "Se 2.77 3.71 1.49", "Se 0.91 2.65 -1.58", "Se -0.95 5.95 -1.61", "Hf 4.72 -1.64 -0.06", "Se 4.76 2.75 -1.62", "Hf -4.70 1.65 0.02", "Se -2.83 0.65 1.66", "Se -4.59 -0.57 -1.46", "Hf -0.92 -4.90 0.02", "Hf -2.94 -1.70 0.25", "Se -0.85 -2.77 1.66", "Se -2.79 -3.69 -1.46"], "top_of_the_path": ["Fe 0.87 0.50 -0.01", "Hf -1.24 2.05 0.06", "Hf -2.89 5.00 -0.03", "Se -0.96 3.97 1.66", "Se -2.93 2.76 -1.67", "Hf 2.88 -5.00 -0.03", "Hf 1.16 -2.10 0.06", "Se 2.96 -2.82 1.66", "Se 0.92 -3.92 -1.67", "Hf 3.14 1.81 -0.05", "Se 4.72 0.54 1.55", "Se 2.68 -0.53 -1.41", "Hf 0.93 4.92 0.01", "Se 2.83 3.81 1.55", "Se 0.88 2.58 -1.41", "Se -0.93 5.95 -1.60", "Hf 4.73 -1.65 0.01", "Se 4.82 2.78 -1.68", "Hf -4.75 1.64 0.00", "Se -2.73 0.53 1.49", "Se -4.62 -0.58 -1.50", "Hf -0.96 -4.94 0.00", "Hf -3.07 -1.77 0.23", "Se -0.91 -2.63 1.49", "Se -2.81 -3.71 -1.50"]}, "run_times": ["relaxation with r²SCAN+rVV10 in our DFT code (3 atoms): 8 s on 8 vCPUs (AMD EPYC).", "starting structures, relaxed by the learned potential PET-MAD-S 1.6 (46 atoms): 51 s on 4 vCPUs (AMD EPYC).", "r²SCAN+rVV10 relaxations in our DFT code, with searches for lower electronic states, 27 runs (46 to 47 atoms): 120 to 1,701 s each on 16 vCPUs (AMD EPYC, AMD EPYC 9755, Intel Xeon).", "a search for resting places and paths, by the learned potential PET-MAD-S 1.6 (47 atoms): 361 s on 8 vCPUs (AMD EPYC).", "r²SCAN+rVV10 climbing elastic band in our DFT code, with a search for lower electronic states at its top, 5 runs (47 atoms): 3,032 to 7,633 s each on 16 vCPUs (AMD EPYC, Intel Xeon).", "single points in our DFT code, with searches for lower electronic states, by r²SCAN+rVV10, rev-vdW-DF2, RPBE, 4 runs (1 to 47 atoms): 396 to 1,804 s each on 16 vCPUs (AMD EPYC).", "HSE06+rVV10 single point in our DFT code, started from r²SCAN+rVV10's, with searches for lower electronic states, 2 runs (47 atoms): 35 to 63 s each on one H100.", "single points in our DFT code, with searches for lower electronic states, by r²SCAN+rVV10 (46 atoms): 243 s on 16 vCPUs (AMD EPYC).", "HSE06+rVV10 single point in our DFT code, started from r²SCAN+rVV10's, with searches for lower electronic states (1 atoms): 28 s on one H200.", "HSE06+rVV10 single point in our DFT code, started from r²SCAN+rVV10's, with searches for lower electronic states (46 atoms): 1,971 s on 16 vCPUs (AMD EPYC).", "r²SCAN+rVV10 relaxation of the solid metal in our DFT code (1 atoms): 9 s on 8 vCPUs (AMD EPYC)."]}